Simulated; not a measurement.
{"formula": "LaAu11Sn", "space_group": "C2/m", "property": "Mössbauer parameters", "of": {"nucleus": "119Sn"}, "method": {"name": "r²SCAN", "program": "dft", "known_error": "In our tests its isomer shifts missed 27 measured ones by 0.12 mm/s on average, and its splittings were typically a quarter off, and too large for tin(II)."}, "notes": ["The parameters are for atoms at rest. Velocities are for the γ ray of 23.87 keV. The splitting has the sign of eQVzz, for the excited level's tabulated quadrupole moment Q of −132 mb (Stone, IAEA, INDC(NDS)-0833, 2021).", "The isomer shift is against CaSnO₃ or SnO₂, from the density at the nucleus by a straight line that is fitted to the measured shifts of 27 sites. How well it ranks similar crystals hasn't been tested.", "Spin–orbit coupling is left out, which can move the gradients at and beside Au and Sn. In our tests it moved some heavy elements' by next to nothing, and Bi's in Bi₂Se₃ by over half."], "values": {"sites": {"Sn": {"isomer_shift_mm_per_s": 1.66, "quadrupole_splitting_mm_per_s": -0.45, "Vzz_1e21_V_per_m2": 5.18, "asymmetry": 0.57, "Vzz_axis": "along b"}}}, "structure": {"cell": {"a": 5.555, "b": 12.773, "c": 7.767, "beta": 111.17}, "sites": [["La", "2a", 0, 0, 0], ["Au", "2c", 0, 0, 0.5], ["Au", "4e", 0.25, 0.25, 0], ["Au", "8j", 0.105, 0.3926, 0.2124], ["Au", "8j", 0.1666, 0.1774, 0.338], ["Sn", "2d", 0, 0.5, 0.5]], "relaxed_in": "r²SCAN", "starting_structure": "a calculated one from the Alexandria database"}, "ground_state": {"method": "r²SCAN", "program": "dft", "energy_above_hull_meV_per_atom": 49, "magnetic_order": "none"}, "notes_on_the_results": {"notes": ["By Löwdin's projections, Sn's valence shell holds 1.54 s and 3.08 p electrons, of which the p orbital along the axis of Vzz holds 1.00 electrons, and the two across it 1.04 each on average. These counts move charge from anions to cations, so they compare only between sites with like neighbours, and to about 0.03 electron. In our tests an imbalance of under 0.2 electron followed the gradient poorly. In a few test crystals an s electron was worth about +3.6 mm/s of shift, and a p electron −0.4."]}, "run_times": {"this_property": ["r²SCAN single point with electric field gradients, 2 runs (13 atoms): 20 s (756 k-points) and 44 s (375 k-points) on 16 vCPUs.", "r²SCAN single point (13 atoms, 375 k-points): 41 s on 16 vCPUs (Intel Xeon).", "Together these used 28 vCPU-minutes."]}}